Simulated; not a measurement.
{"series": "Core levels after adsorption of the radicals CH3, NH2, OH and F on bare CoSi₂(111), ending in a Si–Co–Si trilayer", "what_changes": "the element", "about": "These values are gathered from the members' own records, and the series may have further members that aren't given here. A pair of members is compared in the methods that have both. The methods disagree on it if two put it in opposite orders, each by more than any stated margin, and it's otherwise too close to tell if one is within that margin. Signs are counted likewise. A percentage is null where the mean size is within the margin. Agreement between methods doesn't show that they're right.", "quantities": [{"quantity": "shift from the substrate's own line, of a surface atom that the species has changed, in eV", "methods_and_checks": ["Plane-wave PAW DFT in VASP 6.6.1, as the difference of total energies with and without a core hole, corrected on a surface for the hole's periodic images. Each functional takes the same structure, which r²SCAN+rVV10 in our DFT code relaxed, mostly from a learned potential's proposal. Each element's binding energies are tied to one measured line, so the functionals' agreement on their size shows little, and it's their changes between members that test them. The runs have a frozen core, and on our test molecules r²SCAN's 2p shifts of Al, Si, P and S were on average 6 to 7% larger than all-electron PySCF's, by up to 0.6 eV, and some metals' were off by as large a share or more. A small shift whose initial- and final-state parts nearly cancel can be off by a larger one. A member with unlike atoms of an element gives the sort that its note names. Unless the quantity names an element, that atom can be of another element from one member to the next, as the one that binds comes first. Outside metals each face has its own zero, its vacuum level, so a change of binding energy between faces includes that of their potentials, and spectra wouldn't show it as it stands. Members can differ in their site and coverage, and their own records have the known errors."], "members": [{"member": "CH3", "note": "2p3/2 of surface Si bonded to 3 Co and 3 Si, and to C of the species; its sort is unchecked against measurements", "r²SCAN": -0.44, "RPBE": -0.43, "PBEsol": -0.41}, {"member": "NH2", "note": "2p3/2 of surface Co bonded to 7 Si, and to N of the species; its sort is unchecked against measurements", "r²SCAN": -0.2, "RPBE": -0.21, "PBEsol": -0.18}, {"member": "OH", "note": "2p3/2 of surface Co bonded to 7 Si, and to O of the species; its sort is unchecked against measurements", "r²SCAN": -0.34, "RPBE": -0.35, "PBEsol": -0.33}, {"member": "F", "note": "2p3/2 of surface Si bonded to 3 Co and 3 Si, and to F of the species; its sort is unchecked against measurements", "r²SCAN": 0.35, "RPBE": 0.31, "PBEsol": 0.3}], "agreement": {"margin": 0.1, "all methods": {"on_each_member's_sign": {"agree": 4, "disagree": 0}, "on_each_pair's_order": {"agree": 5, "disagree": 0, "too_close_to_tell": 1}}, "RPBE against r²SCAN": {"on_each_member's_sign": {"agree": 4, "disagree": 0}, "on_each_pair's_order": {"agree": 5, "disagree": 0, "too_close_to_tell": 1}, "mean_difference": -0.0125, "mean_absolute_difference_as_percent_of_the_mean_size": 5.3, "mean_absolute_difference_in_changes_between_members_as_percent_of_their_mean_size": 6.0}, "PBEsol against r²SCAN": {"on_each_member's_sign": {"agree": 4, "disagree": 0}, "on_each_pair's_order": {"agree": 5, "disagree": 0, "too_close_to_tell": 1}, "mean_difference": 0.0025, "mean_absolute_difference_as_percent_of_the_mean_size": 8.3, "mean_absolute_difference_in_changes_between_members_as_percent_of_their_mean_size": 10.0}}}]}